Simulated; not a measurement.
{"fragment": "Rh(chd)", "formula": "RhC6H8", "abbreviations": {"chd": "1,3-cyclohexadiene, C6H8"}, "face": "Rh(211)", "about": "Part of a network of reactions for the thermal atomic layer deposition of Rh on itself. The slab was cut from the crystal at rev-vdW-DF2's lattice (a = 3.811 Å), and is 8.4 Å thick, with its lowest 50% of atoms held. It has (111) terraces three atoms wide, between (100) steps. In rev-vdW-DF2's tests of this slab with Cl, CO and an adatom, a finer k-mesh than the energies' moved an energy of adsorption by up to 0.02 eV (1.3%), a wider cell (where the site was the same) by 0.006 eV (0.4%), and more held layers by 0.03 eV (1.7%), where the percentages are of those energies' mean size. The clean slab has no moment in rev-vdW-DF2, but r²SCAN+rVV10 has a magnetic state that is 2 meV an atom lower, which isn't used.", "method": "Plane-wave PAW DFT. rev-vdW-DF2 made the structures and vibrations, from starts that learned potentials proposed, and r²SCAN+rVV10, optB88-vdW and RPBE are single points on those structures. optB88-vdW is close kin to rev-vdW-DF2, so their agreement shows little, and RPBE has no dispersion, so it binds large fragments too weakly. A star marks what is adsorbed. Each fragment is alone in its cell on a clean face, where a film that grows is crowded and rough. Energies are electronic, with no zero-point energy unless they say so. The slab is Rh72, with its lowest 36 atoms held, in a cell of 1.07 nm² by 25 Å, with a dipole correction. Its k-mesh is 2×2 shifted for structures and 3×3 for energies, which are extrapolated from a Gaussian smearing of 0.2 eV. Each energy had a search for lower electronic states. rev-vdW-DF2's also tested for a magnet, and the other methods have spin only where it found one. Free molecules and solids were relaxed in rev-vdW-DF2 too, in cells and meshes of their own, and each method has one cutoff for them and the slab. Atoms count as bonded within 1.22 times the sum of their covalent radii plus 0.1 Å, and hollows of different stacking aren't told apart. Wavenumbers are with the slab held still, so by the reduced mass the stretch of a bond to one of its atoms is too low, by up to about half where that atom is much the lighter.", "search": "The learned potential PET-MAD relaxed 112 starts, which were made by docking it at random sites. It then tried 96 changes to the lowest. Another learned potential relaxed 144 more starts. DFT relaxed 5 of the proposed structures.", "known_errors": ["Against 9 binding energies of H, O and small molecules on Ru, Rh and Ir, derived from measurements, the mean absolute error was 0.33 eV (29% of the mean size) in rev-vdW-DF2, 0.49 (43%) in r²SCAN+rVV10, 0.33 (29%) in optB88-vdW and 0.29 (25%) in RPBE. In rev-vdW-DF2, all of them were too strong. RPBE's error is mostly that of NH₃ and two alkanes, which it binds too weakly or not at all. In rev-vdW-DF2, 7 differences between them of over 0.2 eV (0.61 on average) were 25% off, and 100% had the right sign. So rev-vdW-DF2 missed our pass mark (0.2 eV and 25%, with differences under 50% off and 85% right in sign). Trends between faces are barely tested. No measured case had a halogen, a precursor or a large ligand, or was on Mo or a compound.", "In all 26 whole reactions that were checked against tabulated enthalpies (of metal halides, carbonyls and RuO₄), all four methods put the way from the gaseous precursor to the film too far uphill, by a mean 1.6 to 1.9 eV a molecule (47% to 57% of the mean size). Their spread doesn't show this error, and how it's shared among the steps is unknown.", "A random 75 early fragments were searched again, about three times as hard and from another seed. In rev-vdW-DF2 that found a state over 0.1 eV lower (3% of a mean formation energy) in 6 of them, by at most 0.8 eV. The larger ones among them had had about 50 to 65 starts on PET-MAD, where later ones have 112."], "first_starts_that_became_something_else_on_PET-MAD": {"RhH(cyclo[CCHCH2CH2CHCH])*": 1}, "formation_energy_eV": {"reaction": "Rh(solid) + 6 CH4(g) → Rh(chd)* + 8 H2(g)", "rev-vdW-DF2": 4.07, "r²SCAN+rVV10": 4.51, "optB88-vdW": 4.05, "RPBE": 6.22, "range": "2.17 eV, 46% of their mean size (0.46 eV without RPBE)", "signs": "agree"}, "in_rev-vdW-DF2": {"bonded": "Rh to 5 Rh; C to 1 Rh (×2)", "bonds_to_the_slab_Å": {"Rh1–Rh(s)": [2.55, 2.58, 2.63, 2.67, 2.7], "C2–Rh(s)": [2.14], "C14–Rh(s)": [2.13]}, "own_bonds_Å": {"Rh1–C4": 2.19, "C2–C4": 1.46, "Rh1–C6": 2.17, "C4–C6": 1.42, "C6–C8": 1.51, "C8–C11": 1.53, "C2–C14": 1.47, "C11–C14": 1.52}, "bader_charge_e": -0.01, "bader_charges_e": {"Rh1": 0.11, "C2": -0.09, "C4": -0.09, "C6": -0.09, "C8": 0.03, "C11": 0.05, "C14": -0.1}, "work_function_eV": {"clean": 5.15, "with_it": 4.34}, "d_band_centre_of_the_bonded_atoms_when_clean_eV": -1.73, "largest_move_of_a_slab_atom_Å": 0.1, "wavenumbers_cm-1": "68 83 105 128 155 163 193 226 332 364 393 493 512 550 691 737 752 808 846 866 884 898 959 990 1048 1083 1106 1130 1194 1233 1280 1307 1333 1342 1356 1405 1426 2565 2862 2876 2955 2967 3002 3025 3040", "poses_and_their_eV_above_it_on_the_structures_mesh": [["Rh to 5 Rh; C to 1 Rh (×2)", 0.0], ["Rh to 5 Rh; C to 1 Rh; C to 2 Rh", 0.1], ["Rh to 5 Rh; C to 1 Rh (×2)", 0.24], ["Rh to 5 Rh; C to 1 Rh (×2)", 0.28], ["Rh to 5 Rh; C to 1 Rh", 0.34]], "structure_Å": "Rh1 0.00 0.00 0.78; C2 0.20 -2.70 2.15; H3 -0.63 -3.34 2.48; C4 0.11 -1.29 2.55; H5 -0.78 -0.99 3.11; C6 1.24 -0.44 2.50; H7 1.22 0.48 3.10; C8 2.60 -1.01 2.19; H9 2.84 -0.87 1.10; H10 3.38 -0.46 2.73; C11 2.70 -2.51 2.49; H12 3.65 -2.91 2.08; H13 2.76 -2.64 3.59; C14 1.51 -3.33 2.02; H15 1.52 -4.37 2.41; Rh(s) -1.03 0.98 -1.37; Rh(s) 1.08 -0.75 -1.41; Rh(s) 1.41 1.80 -0.66; Rh(s) -0.35 -2.52 0.09; Rh(s) -2.45 -0.75 0.02; Rh(s) 1.71 -4.18 0.07"}, "run_times": ["a search for a fragment's poses with the learned potential PET-MAD (87 atoms): 686 s on 16 vCPUs (Intel Xeon).", "relaxations with a learned potential, and not DFT (87 atoms): 32 s on one shared H100.", "rev-vdW-DF2 relaxation of a slab, 6 runs (72 to 87 atoms): 34 to 419 s each on 16 vCPUs (AMD EPYC).", "rev-vdW-DF2 single point on a slab, with a search for lower electronic states, 3 runs (72 to 87 atoms): 25 to 750 s each on 16 vCPUs (AMD EPYC, Intel Xeon).", "r²SCAN+rVV10 single point on a slab, with a search for lower electronic states, 2 runs (72 to 87 atoms): 122 to 145 s each on 16 vCPUs (AMD EPYC).", "optB88-vdW single point on a slab, with a search for lower electronic states, 2 runs (72 to 87 atoms): 38 to 71 s each on 16 vCPUs (AMD EPYC, Intel Xeon).", "RPBE single point on a slab, with a search for lower electronic states, 2 runs (72 to 87 atoms): 29 to 83 s each on 16 vCPUs (AMD EPYC, Intel Xeon).", "rev-vdW-DF2 force constants of an adsorbate by finite differences in the DFT code, 3 runs (87 atoms): 567 to 1,464 s each on 16 vCPUs (AMD EPYC, Intel Xeon)."]}